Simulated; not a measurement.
{"step": "CHNH* → HCN* + H*", "face": "Al₃Ta(110)", "about": "Part of a network of reactions for the thermal atomic layer deposition of Al3Ta on itself. The slab was cut from the crystal at rev-vdW-DF2's lattice (a = 3.846, c = 8.550 Å), and is 8.1 Å thick, with its lowest 57% of atoms held and Al outermost. In rev-vdW-DF2 it had the lowest surface energy of 23 endings of 9 low-index faces that aren't polar, each in its smallest cell, at chemical potentials midway between those of the film's equilibria with its two neighbouring solids. In rev-vdW-DF2's tests of this slab with Cl, CO and an adatom, a finer k-mesh than the energies' moved an energy of adsorption by up to 0.01 eV (0.7%), a wider cell (where the site was the same) by 0.01 eV (0.6%), and more held layers by 0.04 eV (2.3%), where the percentages are of those energies' mean size.", "method": "Plane-wave PAW DFT in our DFT code. rev-vdW-DF2 made the structures and vibrations, from starts that learned potentials proposed, and r²SCAN+rVV10, optB88-vdW and RPBE are single points on those structures. optB88-vdW is close kin to rev-vdW-DF2, so their agreement shows little, and RPBE has no dispersion, so it binds large fragments too weakly. A star marks what is adsorbed. Each fragment is alone in its cell on a clean face, where a film that grows is crowded and rough. Energies are electronic, with no zero-point energy unless they say so. The slab is Al66Ta18, with its lowest 48 atoms held, in a cell of 1.40 nm² by 22.5 Å, with a dipole correction. Its k-mesh is 2×2 shifted for structures and 3×3 for energies, which are extrapolated from a Gaussian smearing of 0.2 eV. Each energy had a search for lower electronic states. rev-vdW-DF2's also tested for a magnet, and the other methods have spin only where it found one. Wavenumbers are with the slab held still, so by the reduced mass the stretch of a bond to one of its atoms is too low, by up to about half where that atom is much the lighter. Reactants and products are each at their lowest found, and apart, from runs that aren't among those timed here. Atoms count as bonded within 1.22 times the sum of their covalent radii plus 0.1 Å, and hollows of different stacking aren't told apart.", "search": "The learned potential PET-MAD began 18 scans and 40 guesses with the bonds half made, and refined the lowest, which it also tried at 24 other places. Another learned potential climbed from 32 copies of the lowest tops. DFT tried 3 of the lowest paths, and a lower one may exist. Moves between sites and conformers are taken to be faster than the step. One calculator jumped between all these structures, which is the likely cause of any warning on its trajectory's energy.", "known_errors": ["Against 15 barriers of small molecules on Ru, Rh, Ir and NiAl, derived from measurements (three are those of functionals that match molecular beams, one of them RPBE), the mean absolute error was 0.41 eV (46% of the mean size) in rev-vdW-DF2, 0.50 (55%) in r²SCAN+rVV10, 0.35 (39%) in optB88-vdW and 0.16 (18%) in RPBE. On average rev-vdW-DF2 put the 7 from the gas 0.56 eV (77%) too low, the 5 splittings on the surface 0.29 eV (31%) too low and the 3 recombinations 0.28 eV (22%) too high. In rev-vdW-DF2, 29 differences between them of over 0.2 eV (0.87 on average) were 58% off, and 86% had the right sign. So rev-vdW-DF2 missed our pass mark (0.2 eV and 25%, with differences under 50% off and 85% right in sign). RPBE met it. Trends between faces are barely tested. No measured case had a halogen, a precursor or a large ligand, or was on Mo or a silicide.", "A random 162 steps were searched again on PET-MAD alone, about three times as hard and from another seed. In rev-vdW-DF2 its top was over 0.1 eV lower (about 14% of a typical barrier) in 24, and that much higher in 11. Only 10 of the lower ones were converged saddles that lead to the products, and those were at most 0.5 eV lower.", "As a test of the program alone, VASP made r²SCAN+rVV10 single points on the same structures for 1099 steps of smaller fragments without spin. Its barriers differed from our DFT code's by a mean 0.004 eV (0.6% of their mean size), and by at most 0.03."], "outcome": "The top is a saddle that was converged on DFT's forces, with a negative curvature along its mode. DFT relaxations from its two sides gave the structures before and after it. Those could stop at 0.05 eV/Å, so either may be a shelf and no true minimum.", "top_above_the_reactants_eV": {"rev-vdW-DF2": 1.47, "r²SCAN+rVV10": 1.56, "optB88-vdW": 1.53, "RPBE": 1.84, "range": "0.37 eV, 23% of their mean size (0.09 eV without RPBE)"}, "reaction_energy_eV": {"rev-vdW-DF2": 0.49, "r²SCAN+rVV10": 0.56, "optB88-vdW": 0.51, "RPBE": 0.82, "range": "0.33 eV, 55% of their mean size (0.07 eV without RPBE)", "signs": "agree"}, "rates": {"about": "By transition-state theory, at kT/h over the highest in free energy of the top and the two sides, with no tunnelling, diffusion or count of equivalent paths. Where two fragments meet, a constant is per site, and is to be multiplied by both coverages. The adsorbate's atoms vibrate harmonically on a rigid slab, with imaginary modes and those under 50 cm⁻¹ raised to that, which understates the entropy of what is loosely bound.", "°C": [200, 300, 400], "forward": {"rev-vdW-DF2_zero_point_change_to_the_top_eV": -0.21, "rev-vdW-DF2_prefactor_over_the_top_at_300_°C_per_s": "3.6e+12", "log10_rate_constant_per_s": {"rev-vdW-DF2": [-0.9, 1.5, 3.2], "r²SCAN+rVV10": [-1.9, 0.7, 2.5], "optB88-vdW": [-1.6, 0.9, 2.7], "RPBE": [-4.8, -1.8, 0.4], "range": [3.9, 3.3, 2.8], "range_without_RPBE": [1.0, 0.8, 0.7]}}, "backward": {"rev-vdW-DF2_zero_point_change_to_the_top_eV": -0.02, "rev-vdW-DF2_prefactor_over_the_top_at_300_°C_per_s": "1.3e+13", "log10_rate_constant_per_s": {"rev-vdW-DF2": [2.8, 4.7, 6.0], "r²SCAN+rVV10": [2.6, 4.5, 5.8], "optB88-vdW": [2.4, 4.3, 5.6], "RPBE": [2.4, 4.3, 5.7], "range": [0.4, 0.4, 0.4], "range_without_RPBE": [0.4, 0.4, 0.4]}}}, "in_rev-vdW-DF2": {"apart": {"CHNH*": "C to 1 Al; N to 1 Al", "HCN*": "C to 2 Al and 1 Ta; N to 2 Al and 1 Ta", "H*": "H to 2 Al"}, "along_the_path": {"before": {"eV_against_the_top_on_the_structures_mesh": -1.11, "parting_N3–H4_Å": 1.03, "bonded": "C to 1 Al and 1 Ta; N to 1 Al and 1 Ta"}, "top": {"eV_against_the_top_on_the_structures_mesh": 0.0, "parting_N3–H4_Å": 1.62, "bonded": "C to 1 Al and 1 Ta; N to 1 Al and 1 Ta; H to 1 Al and 1 Ta"}, "after": {"eV_against_the_top_on_the_structures_mesh": -0.15, "parting_N3–H4_Å": 2.21, "bonded": "C to 1 Al and 1 Ta; N to 1 Al and 1 Ta; H to 2 Al and 1 Ta"}}, "at_the_top": {"bonds_to_the_slab_Å": {"C1–Al(s)": [1.95], "C1–Ta(s)": [2.53], "N3–Al(s)": [1.86], "N3–Ta(s)": [2.41], "H4–Al(s)": [1.87], "H4–Ta(s)": [1.99]}, "own_bonds_Å": {"C1–H2": 1.11, "C1–N3": 1.34}, "bader_charge_e": "not given, as its basins were doubtful", "work_function_eV": {"clean": 4.01, "with_it": 4.0}, "d_band_centre_of_the_bonded_atoms_when_clean_eV": 0.47, "largest_move_of_a_slab_atom_Å": 0.35, "wavenumbers_cm-1": "704i 193 287 387 469 556 663 776 1149 1200 1265 2853", "structure_Å": "C1 0.00 0.00 1.10; H2 -0.45 -0.79 1.73; N3 1.34 0.05 1.01; H4 1.94 -1.34 0.42; Ta(s) 0.77 -0.91 -1.13; Al(s) -0.86 1.46 0.14; Al(s) 2.24 1.36 0.06; Al(s) 2.08 -3.15 0.02"}}, "run_times": ["a search for a fragment's poses with the learned potential PET-MAD (88 atoms): 129 s on 16 vCPUs (AMD EPYC).", "a search for a step's saddles with the learned potential PET-MAD (88 atoms): 803 s on 16 vCPUs (AMD EPYC).", "rev-vdW-DF2 search for a saddle and its ends in our DFT code, with the learned potential PET-MAD choosing the steps (88 atoms): 686 s on 16 vCPUs (Intel Xeon).", "rev-vdW-DF2 relaxation of a slab in our DFT code (84 atoms): 35 s on 16 vCPUs (AMD EPYC).", "rev-vdW-DF2 single point on a slab in our DFT code, with a search for lower electronic states, 3 runs (84 to 88 atoms): 15 to 200 s each on 16 vCPUs (AMD EPYC).", "r²SCAN+rVV10 single point on a slab in our DFT code, with a search for lower electronic states, 2 runs (84 to 88 atoms): 89 to 171 s each on 16 vCPUs (AMD EPYC).", "optB88-vdW single point on a slab in our DFT code, with a search for lower electronic states, 2 runs (84 to 88 atoms): 43 to 61 s each on 16 vCPUs (AMD EPYC, Intel Xeon).", "RPBE single point on a slab in our DFT code, with a search for lower electronic states, 2 runs (84 to 88 atoms): 25 to 124 s each on 16 vCPUs (AMD EPYC, Intel Xeon).", "searches for saddles and their ends with a learned potential, and not DFT (88 atoms): 19 s on one shared H100.", "rev-vdW-DF2 force constants of an adsorbate by finite differences in our DFT code (88 atoms): 445 s on 16 vCPUs (Intel Xeon)."]}